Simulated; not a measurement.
{"step": "CH2CH* → C2H2* + H*", "face": "Mo₅Si₃(110)", "about": "Part of a network of reactions for the thermal atomic layer deposition of Mo5Si3 on itself. The slab was cut from the crystal at rev-vdW-DF2's lattice (a = 9.661, c = 4.905 Å), and is 6.8 Å thick, with its lowest 39% of atoms held and Si outermost. In rev-vdW-DF2 it had the lowest surface energy of 18 endings of 3 low-index faces that aren't polar, each in its smallest cell, at chemical potentials midway between those of the film's equilibria with its two neighbouring solids. In rev-vdW-DF2's tests of this slab with Cl, CO and an adatom, a finer k-mesh than the energies' moved an energy of adsorption by up to 0.01 eV (0.7%), a wider cell (where the site was the same) by 0.010 eV (0.5%), and more held layers by 0.11 eV (5.8%), where the percentages are of those energies' mean size.", "method": "Plane-wave PAW DFT in our DFT code. rev-vdW-DF2 made the structures and vibrations, from starts that learned potentials proposed, and r²SCAN+rVV10, optB88-vdW and RPBE are single points on those structures. optB88-vdW is close kin to rev-vdW-DF2, so their agreement shows little, and RPBE has no dispersion, so it binds large fragments too weakly. A star marks what is adsorbed. Each fragment is alone in its cell on a clean face, where a film that grows is crowded and rough. Energies are electronic, with no zero-point energy unless they say so. The slab is Mo30Si24, with its lowest 21 atoms held, in a cell of 1.01 nm² by 22.5 Å, with a dipole correction. Its k-mesh is 2×2 shifted for structures and 3×3 for energies, which are extrapolated from a Gaussian smearing of 0.2 eV. Each energy had a search for lower electronic states. rev-vdW-DF2's also tested for a magnet, and the other methods have spin only where it found one. Wavenumbers are with the slab held still, so by the reduced mass the stretch of a bond to one of its atoms is too low, by up to about half where that atom is much the lighter. Reactants and products are each at their lowest found, and apart, from runs that aren't among those timed here. Atoms count as bonded within 1.22 times the sum of their covalent radii plus 0.1 Å, and hollows of different stacking aren't told apart.", "search": "The learned potential PET-MAD began 18 scans and 40 guesses with the bonds half made, and refined the lowest, which it also tried at 24 other places. Another learned potential climbed from 32 copies of the lowest tops. DFT tried 4 of the lowest paths, and a lower one may exist. Moves between sites and conformers are taken to be faster than the step. One calculator jumped between all these structures, which is the likely cause of any warning on its trajectory's energy.", "known_errors": ["Against 15 barriers of small molecules on Ru, Rh, Ir and NiAl, derived from measurements (three are those of functionals that match molecular beams, one of them RPBE), the mean absolute error was 0.41 eV (46% of the mean size) in rev-vdW-DF2, 0.50 (55%) in r²SCAN+rVV10, 0.35 (39%) in optB88-vdW and 0.16 (18%) in RPBE. On average rev-vdW-DF2 put the 7 from the gas 0.56 eV (77%) too low, the 5 splittings on the surface 0.29 eV (31%) too low and the 3 recombinations 0.28 eV (22%) too high. In rev-vdW-DF2, 29 differences between them of over 0.2 eV (0.87 on average) were 58% off, and 86% had the right sign. So rev-vdW-DF2 missed our pass mark (0.2 eV and 25%, with differences under 50% off and 85% right in sign). RPBE met it. Trends between faces are barely tested. No measured case had a halogen, a precursor or a large ligand, or was on Mo or a silicide.", "A random 162 steps were searched again on PET-MAD alone, about three times as hard and from another seed. In rev-vdW-DF2 its top was over 0.1 eV lower (about 14% of a typical barrier) in 24, and that much higher in 11. Only 10 of the lower ones were converged saddles that lead to the products, and those were at most 0.5 eV lower.", "As a test of the program alone, VASP made r²SCAN+rVV10 single points on the same structures for 1099 steps of smaller fragments without spin. Its barriers differed from our DFT code's by a mean 0.004 eV (0.6% of their mean size), and by at most 0.03."], "outcome": "The top is a saddle that was converged on DFT's forces, with a negative curvature along its mode. DFT relaxations from its two sides gave the structures before and after it. Those could stop at 0.05 eV/Å, so either may be a shelf and no true minimum.", "top_above_the_reactants_eV": {"rev-vdW-DF2": 0.7, "r²SCAN+rVV10": 0.7, "optB88-vdW": 0.79, "RPBE": 0.83, "range": "0.13 eV, 17% of their mean size (0.09 eV without RPBE)"}, "reaction_energy_eV": {"rev-vdW-DF2": -0.37, "r²SCAN+rVV10": -0.49, "optB88-vdW": -0.34, "RPBE": -0.31, "range": "0.18 eV, 48% of their mean size (0.15 eV without RPBE)", "signs": "agree"}, "rates": {"about": "By transition-state theory, at kT/h over the highest in free energy of the top and the two sides, with no tunnelling, diffusion or count of equivalent paths. Where two fragments meet, a constant is per site, and is to be multiplied by both coverages. The adsorbate's atoms vibrate harmonically on a rigid slab, with imaginary modes and those under 50 cm⁻¹ raised to that, which understates the entropy of what is loosely bound.", "°C": [200, 300, 400], "forward": {"rev-vdW-DF2_zero_point_change_to_the_top_eV": -0.15, "rev-vdW-DF2_prefactor_over_the_top_at_300_°C_per_s": "3.4e+12", "log10_rate_constant_per_s": {"rev-vdW-DF2": [6.6, 7.7, 8.4], "r²SCAN+rVV10": [6.6, 7.7, 8.4], "optB88-vdW": [5.6, 6.9, 7.7], "RPBE": [5.2, 6.5, 7.5], "range": [1.4, 1.2, 0.9], "range_without_RPBE": [1.0, 0.8, 0.7]}}, "backward": {"rev-vdW-DF2_zero_point_change_to_the_top_eV": -0.05, "rev-vdW-DF2_prefactor_over_the_top_at_300_°C_per_s": "8.4e+12", "log10_rate_constant_per_s": {"rev-vdW-DF2": [2.1, 4.0, 5.4], "r²SCAN+rVV10": [0.7, 2.9, 4.4], "optB88-vdW": [1.3, 3.4, 4.9], "RPBE": [1.2, 3.3, 4.8], "range": [1.4, 1.1, 1.0], "range_without_RPBE": [1.4, 1.1, 1.0]}}}, "in_rev-vdW-DF2": {"apart": {"CH2CH*": "C to 2 Mo; C to 1 Mo", "C2H2*": "C to 1 Mo and 1 Si (×2)", "H*": "H to 2 Mo"}, "along_the_path": {"before": {"eV_against_the_top_on_the_structures_mesh": -0.39, "parting_C3–H4_Å": 1.15, "bonded": "C to 1 Mo and 1 Si; C to 2 Mo; H to 1 Mo"}, "top": {"eV_against_the_top_on_the_structures_mesh": 0.0, "parting_C3–H4_Å": 1.61, "bonded": "C to 1 Mo and 1 Si; C to 2 Mo; H to 1 Mo and 1 Si"}, "after": {"eV_against_the_top_on_the_structures_mesh": -0.1, "parting_C3–H4_Å": 2.09, "bonded": "C to 1 Mo and 1 Si; C to 2 Mo; H to 1 Mo and 1 Si"}}, "at_the_top": {"bonds_to_the_slab_Å": {"C1–Si(s)": [1.91], "C1–Mo(s)": [2.33], "C3–Mo(s)": [2.16, 2.3], "H4–Mo(s)": [1.81], "H4–Si(s)": [1.89]}, "own_bonds_Å": {"C1–H2": 1.1, "C1–C3": 1.4, "C3–H5": 1.1}, "bader_charge_e": -1.29, "bader_charges_e": {"C1": -0.8, "H2": 0.04, "C3": -0.43, "H4": -0.16, "H5": 0.05}, "work_function_eV": {"clean": 4.92, "with_it": 4.6}, "d_band_centre_of_the_bonded_atoms_when_clean_eV": -0.32, "largest_move_of_a_slab_atom_Å": 0.2, "wavenumbers_cm-1": "845i 293 300 397 490 574 737 773 902 996 1168 1274 1533 2978 3013", "structure_Å": "C1 0.00 0.00 0.69; H2 -0.74 -0.18 1.48; C3 1.36 -0.31 0.82; H4 2.10 1.11 0.66; H5 1.76 -0.74 1.74; Si(s) -0.48 1.06 -0.82; Mo(s) 0.56 -1.64 -0.88; Mo(s) 2.50 0.30 -0.91; Si(s) 2.93 2.68 0.02"}}, "run_times": ["a search for a fragment's poses with the learned potential PET-MAD (59 atoms): 194 s on 16 vCPUs (Intel Xeon).", "a search for a step's saddles with the learned potential PET-MAD (59 atoms): 998 s on 16 vCPUs (Intel Xeon).", "rev-vdW-DF2 search for a saddle and its ends in our DFT code, with the learned potential PET-MAD choosing the steps, 2 runs (59 atoms): 220 to 870 s each on 16 vCPUs (AMD EPYC, Intel Xeon).", "rev-vdW-DF2 relaxation of a slab in our DFT code (54 atoms): 20 s on 16 vCPUs (AMD EPYC).", "rev-vdW-DF2 single point on a slab in our DFT code, with a search for lower electronic states, 3 runs (54 to 59 atoms): 14 to 354 s each on 16 vCPUs (AMD EPYC, Intel Xeon).", "r²SCAN+rVV10 single point on a slab in our DFT code, with a search for lower electronic states, 2 runs (54 to 59 atoms): 105 to 133 s each on 16 vCPUs (Intel Xeon).", "optB88-vdW single point on a slab in our DFT code, with a search for lower electronic states, 2 runs (54 to 59 atoms): 19 to 139 s each on 16 vCPUs (AMD EPYC, Intel Xeon).", "RPBE single point on a slab in our DFT code, with a search for lower electronic states, 2 runs (54 to 59 atoms): 16 to 32 s each on 16 vCPUs (AMD EPYC).", "searches for saddles and their ends with a learned potential, and not DFT (59 atoms): 16 s on one shared H100.", "rev-vdW-DF2 force constants of an adsorbate by finite differences in our DFT code (59 atoms): 484 s on 16 vCPUs (Intel Xeon)."]}